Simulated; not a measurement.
{"material": "amorphous Si₅₁Sr₃₀Zr₁₉ oxynitride with 19% N", "nominal_atomic_percent": {"N": 11.56, "O": 49.27, "Si": 19.98, "Sr": 11.75, "Zr": 7.44}, "how_its_cells_were_made": "The learned potential PET-MAD-S 1.6 cooled 6 melts of about 102 atoms (starting temperature 3800 to 4400 K) at 83 to 97 K/ps, with its pressure corrected to DFT's, to 45% of their starting temperature, and then to 300 K in a few ps. VASP, in r²SCAN+rVV10 without spin, then relaxed each glass's atoms and volume at 0 K. Springs kept the hot anions from pairing. So fast a quench leaves more disorder than a real glass has, and the composition may really crystallise or unmix.", "cell": "Number 1 of 6. One cell's values scatter about the glass's.", "atoms_in_the_cell": {"N": 12, "O": 50, "Si": 20, "Sr": 12, "Zr": 8}, "structure": {"method": "A learned potential's quench, last relaxed in r²SCAN+rVV10 by our DFT code.", "cubic_cell_side_angstrom": 11.206, "positions_angstrom": {"N": [[8.85, 9.54, 10.77], [6.38, 9.65, 0.86], [6.64, 0.73, 10.38], [7.26, 4.44, 5.92], [10.6, 7.37, 10.92], [0.96, 1.32, 3.64], [5.69, 7.62, 5.13], [3.92, 5.13, 0.16], [8.03, 8.47, 4.3], [5.07, 11.15, 8.03], [6.64, 10.15, 5.97], [10.25, 10.32, 3.55]], "O": [[2.62, 4.28, 9.09], [4.04, 7.99, 0.16], [5.99, 1.7, 6.05], [7.32, 7.25, 10.75], [9.33, 2.75, 5.22], [6.37, 5.85, 3.43], [3.35, 6.79, 6.88], [9.15, 0.03, 6.03], [5.51, 9.83, 3.54], [10.53, 7.64, 4.02], [4.03, 5.45, 4.71], [1.81, 10.15, 4.42], [2.95, 0.11, 9.83], [11.15, 3.42, 7.6], [2.49, 6.83, 9.79], [8.22, 4.35, 8.59], [1.79, 6.86, 1.06], [1.17, 4.04, 3.33], [7.3, 6.55, 7.32], [4.21, 7.49, 2.87], [8.89, 5.15, 3.96], [3.06, 2.26, 2.25], [5.68, 4.68, 8.25], [4.3, 2.54, 10.57], [9.54, 1.85, 2.59], [0.34, 0.82, 6.25], [8.97, 8.92, 7.25], [2.89, 1.39, 7.45], [7.75, 11.19, 8.11], [0.08, 10.62, 9.21], [1.98, 4.59, 6.28], [3.01, 2.48, 4.76], [2.54, 10.03, 7.5], [7.12, 1.1, 1.82], [11.11, 9.67, 0.92], [4.18, 11.18, 5.46], [10.68, 5.39, 5.84], [1.72, 6.7, 4.72], [1.96, 2.89, 11.09], [7.33, 2.98, 3.54], [10.74, 5.59, 1.81], [6.45, 9.3, 9.4], [2.7, 10.19, 1.51], [4.78, 0.35, 1.3], [10.01, 1.84, 10.13], [0.67, 5.12, 10.64], [9.16, 8.23, 1.95], [8.14, 3.52, 1.05], [0.85, 0.74, 0.74], [0.62, 5.92, 8.11]], "Si": [[2.02, 2.67, 3.44], [6.32, 0.15, 0.7], [7.13, 4.91, 7.54], [0.44, 4.74, 6.92], [6.49, 9.1, 4.62], [9.89, 8.63, 0.55], [1.6, 5.54, 9.34], [3.19, 6.6, 0.19], [8.15, 10.23, 6.8], [2.76, 5.92, 5.67], [8.08, 2.38, 2.18], [5.01, 6.57, 3.93], [7.26, 8.88, 10.82], [5.52, 0.2, 6.37], [3.27, 3.79, 10.63], [0.31, 6.29, 0.56], [9.49, 8.8, 3.5], [3.38, 0.02, 8.24], [8.21, 3.8, 4.7], [6.43, 10.94, 9.08]], "Sr": [[1.03, 1.87, 8.92], [9.13, 7.06, 8.89], [1.75, 9.2, 10.46], [6.59, 3.3, 10.32], [4.29, 3.37, 6.77], [5.07, 7.08, 8.67], [10.97, 3.11, 0.99], [8.04, 5.96, 1.65], [5.19, 1.51, 3.58], [0.02, 9.68, 6.8], [3.44, 8.81, 5.46], [9.05, 2.21, 7.65]], "Zr": [[10.2, 1.01, 4.53], [0.91, 10.66, 2.59], [2.96, 1.13, 0.51], [10.25, 0.01, 10.71], [2.15, 0.69, 5.46], [0.03, 5.79, 3.93], [4.54, 9.26, 1.79], [7.53, 6.55, 5.19]]}}, "density": {"method": "The volume that VASP's r²SCAN+rVV10 gave after the learned potential's quench.", "known_error": "It was 4% from the measured density (root mean square) in 45 oxide glasses and dense films.", "g_per_cm3": 3.91}, "thermal_conductivity": {"method": "Calculated by the harmonic theory of Allen and Feldman, in r²SCAN+rVV10 without spin, by our plane-wave PAW DFT code. That relaxed the cell's atoms again at its volume, to 0.003 eV/Å, and found its force constants by perturbation theory, at 500 eV and Γ. They were interpolated to 4×4×4 wavevectors, with the long-ranged forces of the Born charges. A mode's diffusivity sums its couplings to the others by the heat flux, and we gave that sum's delta function a Gaussian's standard deviation of 1.2 meV, which is four spacings of the lower half of the modes. The modes have Bose–Einstein statistics, and the structure is frozen at every temperature. Anharmonicity, the long free paths of sound waves, any electrons' heat and a film's interfaces are left out.", "known_error": "It usually reads low, and it failed its check on films. For about 55 bulk oxide glasses at room temperature, it gave a median 0.8 of the measured value, and 0.65 to 1.1 for eight in ten. About a quarter of those were measured as diffusivities, which we multiplied by our own heat capacities. For 19 oxide and nitride films the median was 0.8 too, but that range was 0.5 to 1.6, and it predicted the changes between one laboratory's films no better than assuming none. In–Zn and In–Ga–Zn oxides read 0.45 to 0.75, and no oxide of Hf or Zr could be checked. Other temperatures are nearly unchecked, and the cold values can be much lower still, as Si₃N₄'s was at 100 K.", "at_300_k_w_per_m_k": 0.669, "along_x_y_and_z_at_300_k_w_per_m_k": [0.667, 0.63, 0.709], "by_temperature_w_per_m_k": {"100 K": 0.356, "150 K": 0.48, "200 K": 0.564, "250 K": 0.624, "300 K": 0.669, "400 K": 0.729, "500 K": 0.765, "600 K": 0.789}}, "dielectric_response": {"method": "Perturbation theory in r²SCAN+rVV10 by our DFT code, on a shifted 2×2×2 mesh, with the ions' part from the harmonic modes at Γ. One soft mode can dominate that part in a cell.", "known_error": "These weren't themselves checked against measurements. In 356 oxide cells both constants were a median 2% above those of a method in VASP, whose static constant erred by about 25% against measured oxides. That one was 1.6 to 1.8 times too high for five of nine films with much La or Zr, and only 0.4 to 0.6 of the four highest measured constants, those of Nb₂O₅, SrTa₂O₆, LaLuO₃ and a bismuth borate.", "electronic_dielectric_constant": 3.29, "static_dielectric_constant": 11.1, "mean_born_charges_e": {"N": -2.37, "O": -2.01, "Si": 3.16, "Sr": 2.54, "Zr": 4.44}}, "run_times": ["r²SCAN+rVV10 relaxation, perturbation theory with a field and Allen–Feldman sums in our DFT code (102 atoms): 493 s on 16 vCPUs (AMD EPYC)."]}